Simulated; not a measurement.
{"title": "Diffusion of Sb through Pd₂Si, by Pd vacancies", "series": ["Guests in Pd₂Si, on the Pd site", "Sb in silicides, on a metal's site"], "method": "Plane-wave PAW DFT in our DFT code, in a neutral periodic cell of the ideal crystal, of fixed size, at 0 K, with no zero-point energy or spin–orbit coupling. The learned potential PET-OMat-S 1.0 proposed starting structures, and gives none of the values. r²SCAN relaxed them with quicker settings: a 2×2×2 k-mesh, a smearing of 0.2 eV, coarser grids, larger cores for a host's late metals, and plane waves that fade out around 390 eV. r²SCAN's energies are single points at those structures, on a 6×6×5 mesh (interpolated from a coarser one) with that cutoff at 390 eV and a search for lower electronic and magnetic states, and are extrapolated from a smearing of 0.1 eV to none. PBEsol, RPBE and optB86b-vdW gave single points on the coarse mesh, with spin only where r²SCAN has moments and with those structures stretched to each one's own lattice, and take r²SCAN's correction for the mesh.", "search": "The potential found 28 forms and tried 143 paths between them. r²SCAN then made 20 relaxations, screened the saddles that could matter by single points, and made 14 climbing-image elastic bands, from bent starts. No saddle's vibrations were calculated. The search allows one vacancy, within 5.1 Å of the guest, and at most one host atom on a wrong site, so it leaves out clusters of vacancies. This is diffusion through the perfect lattice, while in a real film grain boundaries are often much faster.", "definitions": "The migration barrier is the highest saddle of the lowest path found on which the guest can travel without end, over the defect's lowest form. The pair has to travel as a whole, so the vacancy must also get round the guest, or leave it and come back. A binding energy is positive where the two attract. The activation energies are the highest saddle over the lone guest on its site, with and without the cost of making the vacancy, and hold at low temperature while few guests are paired. But where a vacancy costs less than the binding energy, most guests on these sites are paired in equilibrium, so the one with equilibrium vacancies counts from the pair, and equals the migration barrier. Clusters aren't allowed for. A guest that prefers another sort of site has to pay that difference too. A removed host atom goes to a reservoir at either of two limits. Each is where the host meets that pure element (face-centred cubic Pd; diamond-cubic Si) or, if that comes first, where the other element's vacancies cost nothing. Each method has its own limits, which are named as in r²SCAN. These are outer bounds, which ignore antisites, the host's other compounds and any that the guest would form. A relaxation volume is by how much the defect would swell the crystal at a fixed shape (which the bulk modulus also assumes), and directions are on the conventional cell's three axes.", "known_errors": "Against measurements, the main method's activation energies with equilibrium vacancies, taken at a pure element's chemical potential or midway between the two and not at these records' narrower limits, were 51% off on average (2.25 eV, and at worst 101% too high, for Mo in MoSi₂) for 10 cases in TiC, ZrC, NbC, NiAl, MoSi₂, TiSi₂, CoSi₂ and TiN, and 9 were too high. That misses our mark for the values. The other functionals erred alike. The cell's size and the search's limits explain a part. The rest, which wasn't tested, is probably that real samples are off stoichiometry, and diffuse by clusters of defects or along boundaries. So diffusion in a real film may be many decades faster. The barrier wasn't checked apart from the other terms. In tests, a final mesh 1.6 times as dense moved 9 barriers by 0.01 eV on average (0.4% of their size, and 0.03 eV at most), and 21 vacancies' formation energies by 0.03 eV on average (1.4% of their size, and 0.13 eV at most). Cells of twice the size moved 14 barriers by 0.09 eV on average (3.0% of their size, and 0.39 eV at most), and 12 vacancies' formation energies by 0.07 eV on average (2.3% of their size, and 0.29 eV at most). VASP in our DFT code's place moved 7 barriers by 0.01 eV on average (0.3% of their size, and 0.02 eV at most), and 4 vacancies' formation energies by 0.01 eV on average (0.3% of their size, and 0.02 eV at most). The search can miss a lower path or form. Of 53 routes that a test searched again, twice as hard and with other potentials, 4 ended with a saddle or a resting form over 0.1 eV lower, and 2 with one that much higher, by up to 23% of the barrier. Binding energies are less sure in proportion. The denser mesh moved 7 of them by 0.03 eV on average (9% of their size, and 0.06 eV at most), and the larger cells moved 10 by 0.04 eV (10%, and 0.14 eV at most).", "doubts": ["Some of these results are doubtful; see the notes after them."], "host": {"name": "Pd₂Si", "structure": "Fe₂P type", "space_group": "P-62m (189)", "r²SCAN lattice constants, Å": [6.468, 6.468, 3.505], "r²SCAN bulk modulus, GPa": 194, "supercell": "108 sites, at least 11.2 Å from their images", "formation energy, eV per atom": {"r²SCAN": -0.69, "PBEsol": -0.76, "RPBE": -0.66, "optB86b-vdW": -0.67}, "r²SCAN mean Bader charges, e": {"Pd": -0.39, "Si": 0.78}, "r²SCAN chemical potentials, in eV from the pure elements'": {"Pd-rich": {"Pd": 0.0, "Si": -2.08}, "Si-rich": {"Pd": -1.04, "Si": 0.0}}}, "values": {"migration barrier, eV": {"r²SCAN": 1.29, "PBEsol": 1.39, "RPBE": 1.15, "optB86b-vdW": 1.24}, "vacancy's formation energy, eV": {"against pure Pd": {"r²SCAN": 1.58, "PBEsol": 1.71, "RPBE": 1.44, "optB86b-vdW": 1.64}, "Pd-rich": {"r²SCAN": 1.58, "PBEsol": 1.71, "RPBE": 1.44, "optB86b-vdW": 1.64}, "Si-rich": {"r²SCAN": 0.54, "PBEsol": 0.57, "RPBE": 0.45}}, "activation energy with equilibrium vacancies, eV": {"Pd-rich": {"r²SCAN": 2.43, "PBEsol": 2.63, "RPBE": 2.22, "optB86b-vdW": 2.43}, "Si-rich": {"r²SCAN": 1.39, "PBEsol": 1.49, "RPBE": 1.23, "optB86b-vdW": 1.42}}, "binding energy of the lowest pair, eV": {"r²SCAN": 0.43, "PBEsol": 0.47, "RPBE": 0.37, "optB86b-vdW": 0.45}, "activation energy at a fixed concentration of vacancies, eV": {"r²SCAN": 0.86, "PBEsol": 0.92, "RPBE": 0.77, "optB86b-vdW": 0.79}, "the path's highest hop that moves the guest": {"in which": "the guest moves 3.31 Å, an atom of Pd moves 2.53 Å, an atom of Si moves 1.19 Å, an atom of Si moves 1.15 Å, an atom of Si moves 1.12 Å and an atom of Si moves 1.11 Å", "its top over the lowest pair, eV": {"r²SCAN": 1.29, "PBEsol": 1.25, "RPBE": 1.14, "optB86b-vdW": 1.17}}, "directions": "That barrier is for travel within the (0 0 1) plane or any equivalent. A vacancy that goes further than 5.1 Å from the guest wasn't tried, and might open more directions at that barrier.", "migration barrier in all three dimensions (an upper bound), eV": {"r²SCAN": 2.63, "PBEsol": 2.51, "RPBE": 2.29, "optB86b-vdW": 2.36}}, "rates": {"about": "Each is log₁₀ of a rate in s⁻¹, as ν exp(−E/kT) with that functional's energy. ν is 2.1 THz, the frequency in a sine-shaped well of the limiting hop's r²SCAN height, length and mass. That leaves out the entropy and the number of equivalent hops, which can add two or more decades, and an error of 0.1 eV is 0.75 decades at 400 °C.", "one pair's passages over the highest saddle": {"100 °C": {"r²SCAN": -5.0, "PBEsol": -6.4, "RPBE": -3.2, "optB86b-vdW": -4.4}, "400 °C": {"r²SCAN": 2.7, "PBEsol": 2.0, "RPBE": 3.7, "optB86b-vdW": 3.1}, "800 °C": {"r²SCAN": 6.3, "PBEsol": 5.8, "RPBE": 6.9, "optB86b-vdW": 6.5}}}, "the lowest form, in r²SCAN": {"form": "The guest lies off the sites, 1.76 Å from the nearest. Empty or shared sites: Si (1.8 Å from the guest), Si (1.8 Å from the guest), Pd (1.9 Å from the guest), Pd (1.9 Å from the guest). An atom of Si (2.9 Å from the guest) lies off the sites, 2.35 Å from an atom of Pd. An atom of Si (2.9 Å from the guest) lies off the sites, 2.35 Å from an atom of Pd.", "guest's nearest atoms' distances, Å": {"Pd": [2.61, 2.75, 2.75, 2.89, 2.89, 2.93, 2.93], "Si": [2.87, 2.87]}, "guest's Bader charge, e": 0.37, "guest's Bader volume, Å³": 21.6, "guest's moment, μB": 0.0, "relaxation volume, Å³": 10.0, "atoms around the guest (x y z from it, Å)": "Pd 2.55 0.55 0.00; Pd -2.09 -0.36 -1.75; Pd -2.09 -0.36 1.75; Si 0.19 0.01 2.86; Si 0.19 0.01 -2.86; Pd 1.61 -1.71 -1.69; Pd 1.61 -1.71 1.69; Pd 0.97 2.14 -1.75; Pd 0.97 2.14 1.75"}, "the highest saddle, in r²SCAN": {"on a hop in which": "an atom of Pd moves 2.88 Å", "guest's nearest atoms' distances, Å": {"Pd": [2.64, 2.65, 2.68, 2.69, 2.83, 3.1, 3.22, 3.38], "Si": [2.85]}, "guest's Bader charge, e": 0.47, "guest's Bader volume, Å³": 20.4, "guest's moment, μB": 0.0, "relaxation volume, Å³": 12.8, "atoms around the guest (x y z from it, Å)": "Pd -2.30 0.21 -1.27; Pd 1.70 -0.13 -2.02; Pd -1.37 2.25 0.49; Pd 2.39 1.15 0.44; Pd 1.51 -1.15 2.10; Si 0.01 0.65 2.77; Pd 0.85 2.62 -1.43; Pd -2.31 0.24 2.24; Pd -0.58 -1.57 -2.93; Si 0.08 -3.21 -1.25; Si 0.07 0.73 -3.38"}, "path": {"about": "Energies here are r²SCAN's with the quicker settings, over form A, which is the lowest with the final ones. These hops can be repeated without end, and each round advances the guest by 3.23 Å along [0 1 0] on average.", "forms": {"A": {"energy, eV": 0.0, "form": "The guest lies off the sites, 1.76 Å from the nearest. Empty or shared sites: Si (1.8 Å from the guest), Si (1.8 Å from the guest), Pd (1.9 Å from the guest), Pd (1.9 Å from the guest). An atom of Si (2.9 Å from the guest) lies off the sites, 2.35 Å from an atom of Pd. An atom of Si (2.9 Å from the guest) lies off the sites, 2.35 Å from an atom of Pd."}, "B": {"energy, eV": 0.49, "form": "The guest lies off the sites, 1.54 Å from the nearest. Empty or shared sites: Pd (1.5 Å from the guest), Si (1.8 Å from the guest), Si (1.8 Å from the guest), Pd (5.9 Å from the guest). An atom of Si (2.9 Å from the guest) lies off the sites, 2.35 Å from an atom of Pd. An atom of Si (2.9 Å from the guest) lies off the sites, 2.35 Å from an atom of Pd."}, "C": {"energy, eV": 0.4, "form": "The guest lies off the sites, 1.53 Å from the nearest. Empty or shared sites: Pd (1.5 Å from the guest), Si (1.8 Å from the guest), Si (1.8 Å from the guest), Pd (5.5 Å from the guest). An atom of Si (2.9 Å from the guest) lies off the sites, 2.35 Å from an atom of Pd. An atom of Si (2.9 Å from the guest) lies off the sites, 2.35 Å from an atom of Pd."}, "D": {"energy, eV": 0.47, "form": "The guest lies off the sites, 1.55 Å from the nearest. Empty or shared sites: Pd (1.5 Å from the guest), Si (1.7 Å from the guest), Si (1.9 Å from the guest), Pd (4.1 Å from the guest). An atom of Si (3.0 Å from the guest) lies off the sites, 2.36 Å from an atom of Pd. An atom of Si (3.1 Å from the guest) lies off the sites, 2.38 Å from an atom of Pd."}, "E": {"energy, eV": 0.5, "form": "The guest lies off the sites, 1.01 Å from the nearest. Empty or shared sites: Si (1.0 Å from the guest), Pd (1.8 Å from the guest), Pd (2.1 Å from the guest), Si (4.4 Å from the guest). An atom of Si (3.0 Å from the guest) lies off the sites, 2.34 Å from an atom of Pd. An atom of Si (5.7 Å from the guest) lies off the sites, 2.34 Å from an atom of Pd."}}, "hops": [{"from": "A", "to": "B", "in which": "the guest moves 3.31 Å, an atom of Pd moves 2.53 Å, an atom of Si moves 1.19 Å, an atom of Si moves 1.15 Å, an atom of Si moves 1.12 Å and an atom of Si moves 1.11 Å", "top, eV": 1.29}, {"from": "B", "to": "C", "in which": "an atom of Pd moves 2.65 Å", "top, eV": 1.2}, {"from": "C", "to": "D", "in which": "the guest moves 2.89 Å, an atom of Si moves 1.45 Å, an atom of Si moves 1.18 Å, an atom of Si moves 1.11 Å and an atom of Si moves 1.05 Å", "top, eV": 1.04}, {"from": "D", "to": "E", "in which": "an atom of Pd moves 2.88 Å", "top, eV": 1.29}, {"from": "E", "to": "E", "in which": "the guest moves 2.59 Å, an atom of Si moves 2.17 Å, an atom of Si moves 2.17 Å, an atom of Si moves 1.34 Å and an atom of Si moves 1.34 Å", "top, eV": 1.09}, {"from": "E", "to": "D", "in which": "an atom of Pd moves 2.88 Å", "top, eV": 1.29}, {"from": "D", "to": "C", "in which": "the guest moves 2.89 Å, an atom of Si moves 1.45 Å, an atom of Si moves 1.18 Å, an atom of Si moves 1.11 Å and an atom of Si moves 1.05 Å", "top, eV": 1.04}, {"from": "C", "to": "B", "in which": "an atom of Pd moves 2.65 Å", "top, eV": 1.2}, {"from": "B", "to": "A", "in which": "the guest moves 3.16 Å, an atom of Pd moves 2.6 Å, an atom of Si moves 1.17 Å, an atom of Si moves 1.13 Å, an atom of Si moves 1.12 Å and an atom of Si moves 1.11 Å", "top, eV": 1.18}]}, "notes_on_the_results": {"doubts": ["With the highest saddle the whole cell distorts (its far half by 0.10 Å), so that energy may depend much on the cell's size.", "A host atom's hop limits the path, and atoms can take wrong sites well under its top. Cycles with two host atoms on wrong sites weren't tried, so the barrier is an upper bound.", "The host's atoms are arranged otherwise in the lowest pair than round the lone vacancy. The other methods take r²SCAN's choice for each, which may itself make their binding energies differ."]}, "run_times": ["r²SCAN relaxation of the perfect supercell, in our DFT code (108 atoms): 83 s on 16 vCPUs (AMD EPYC).", "r²SCAN single points at the full cutoff, on the fine mesh with a search for lower electronic states, and on the coarse mesh, in our DFT code, 8 runs (107 to 108 atoms): 26 to 35 s each on one H100.", "single points in PBEsol, RPBE, optB86b-vdW, in our DFT code, 4 runs (107 to 108 atoms): 10 to 25 s each on one H100.", "relaxations of a reference crystal or molecule in each functional, in our DFT code, 8 runs (1 to 9 atoms): 5 to 56 s each on 8 vCPUs (AMD EPYC, Intel Xeon).", "a search for forms and paths with the learned potential PET-OMat-S 1.0, which only proposes structures (107 atoms): 1,184 s on 8 vCPUs (Intel Xeon).", "a stretch of the search for the lowest path, which is many r²SCAN relaxations and elastic bands, in our DFT code (107 atoms): 447 s on one H100.", "a search for single sites' forms with the learned potential PET-OMat-S 1.0, which only proposes structures, 2 runs (107 to 108 atoms): 172 to 696 s each on 4 vCPUs (AMD EPYC, Intel Xeon).", "r²SCAN relaxations of one site, in our DFT code, 2 runs (107 to 108 atoms): 579 to 724 s each on 8 vCPUs (AMD EPYC 9755, Intel Xeon)."]}